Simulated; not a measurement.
{"formula": "Ca4GdO(BO3)3", "space_group": "Cm", "property": "the electronic and static permittivities, Born charges and optical vibrations at Γ", "method": {"name": "the dielectric response, starting from the crystal as relaxed in HSE06+D3", "program": "our DFT code", "run_in": "HSE06+D3", "as_run": ["Our DFT code calculated the response to a field and the vibrations at Γ by perturbation theory in HSE06+D3, for the relaxed crystal, in its magnetic order and averaged over that order's domains. The force constants come from a coarser k-mesh than usual, on which soft polar vibrations come out too soft."], "by_quantity": ["birefringence: HSE06+D3, of the electrons alone, at long wavelengths; in size", "refractive index: HSE06+D3, of the electrons alone, at long wavelengths"], "in_general": "Perturbation theory gives the electronic permittivity and, except in most magnets, the Born charges. Where it can't take the ground state's functional, another stands in. Harmonic vibrations give the ions' part. Against measurements, r²SCAN's electronic permittivity was typically 5% off (HSE06's 2%), at worst 31% high or 66% low, and the top frequency 3%. Across 120 crystals, r²SCAN's static permittivity was typically 4% off below 20, and 21% above. Our DFT code gives the electrons' response and force constants. A repeat uses VASP. Our own scripts take slopes where runs give only forces or Berry phases, impose symmetry and sum rules, find the modes, and apply Gonze and Lee's formulas."}, "notes": ["Our DFT code calculated the response to a field and the vibrations at Γ by perturbation theory in HSE06+D3, for the relaxed crystal, in its magnetic order and averaged over that order's domains. The force constants come from a coarser k-mesh than usual, on which soft polar vibrations come out too soft."], "values": {"electronic_permittivity": 2.93, "static_permittivity": 9.9, "refractive_index": 1.713, "birefringence": 0.035, "lowest_optical_vibration_at_Γ_in_cm⁻¹": 42, "highest_vibration_at_Γ_without_the_longitudinal_shift_in_cm⁻¹": 1393, "highest_vibration_at_Γ_with_the_longitudinal_shift_in_cm⁻¹": 1400}, "structure": {"cell": {"a": 8.019, "b": 15.877, "c": 3.522, "beta": 101.26}, "sites": [["Ca", "4b", 0, 0.1125, 0], ["Ca", "4b", 0.1233, 0.3171, 0.3288], ["Gd", "2a", 0.3592, 0, 0.672], ["B", "2a", 0.734, 0, 0.3731], ["B", "4b", 0.31, 0.1943, 0.7554], ["O", "2a", 0.1847, 0, 0.0918], ["O", "2a", 0.5596, 0, 0.2747], ["O", "4b", 0.1523, 0.1718, 0.5574], ["O", "4b", 0.3202, 0.4252, 0.422], ["O", "4b", 0.3287, 0.2688, 0.9529], ["O", "4b", 0.4483, 0.1427, 0.7523]], "relaxed_in": "HSE06+D3", "starting_structure": "a measured one from the Crystallography Open Database"}, "notes_on_the_results": {"notes": ["Electronic permittivity ε∞, with the ions held: 2.96 along b, and from 2.87 to 2.98 in the plane of a and c, with a mean of 2.93. Well below the gap and above the vibrations, the mean gives a refractive index of 1.713, and the birefringence is 0.035.", "Born charges in e, as means over directions, with their range over an element's sites: Ca +2.37 to +2.42, Gd +3.74, B +1.95 to +2.11, O −2.34 to −1.85.", "Static permittivity, with the ions free and the cell held: 11.3 along b, and from 8.16 to 10.4 in the plane of a and c, with a mean of 9.94. Of the 7.01 that the ions add to the mean, 1.03 comes from the vibration at 133 cm⁻¹ (kinetic energy 53% O and 37% Ca), 0.70 from that at 259 cm⁻¹ (73% O and 15% Ca) and 0.69 from that at 329 cm⁻¹ (55% O and 37% Ca). The lowest vibration that adds 0.1 or more is at 96 cm⁻¹ (52% Gd, 26% O and 18% Ca), and adds 0.33. The polar vibrations' mean frequency, weighted by what each adds and taken over inverse squares, is 189 cm⁻¹.", "Optical vibrations at Γ, without the longitudinal shift, run from 42 to 1393 cm⁻¹, and number 51. The lowest one's kinetic energy is 49% O, 29% Ca and 22% Gd, and the highest one's 70% B and 30% O. With the field that a long polar wave brings, the highest frequency in any direction is 1400 cm⁻¹."]}, "run_times": {"this_calculation": ["Our DFT code, HSE06+D3 DFPT Γ-point phonons with their ground state (36 atoms, 12 k-points, spin-polarised): 5.4 h on 32 vCPUs (AMD EPYC).", "Our DFT code, HSE06 single point (36 atoms, 8 k-points, spin-polarised): 4.0 min on 16 vCPUs (AMD EPYC).", "Our DFT code, HSE06 DFPT permittivity and Born charges with their ground state (36 atoms, 8 k-points, spin-polarised): 8.5 min on 32 vCPUs (AMD EPYC).", "Together these used 177 vCPU-hours."]}}